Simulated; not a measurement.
{"formula": "CoB", "space_group": "Cmcm", "property": "orbital make-up of the electronic states", "method": {"name": "r²SCAN, with Löwdin's projections of the states", "program": "our DFT code", "known_error": "In our tests on 61 crystals, our DFT code and VASP agreed within 0.05 eV on a centre and 1 point on a share nine times in ten, but another choice of orbitals often changes a share by 10 to 60% of itself, and typically moves a centre by 0.1 eV, or by 0.3 for an early metal's d and 0.7 for a metal's p."}, "notes": ["Our DFT code projects the states on free atoms' orbitals, made orthogonal by Löwdin's method, and our own script averages over energy, so counts and shares are approximate.", "A shell's centre is the mean energy of the middle 80% of its filled states, over all its element's atoms, and its marks are the means around their 10% and 90% points. Its count includes its share of the bonds, so a formally empty shell has one too.", "Energies are from the Fermi level, and states are counted down to −12 eV, or −17 for B 2p. A shell may have gaps between its marks, so its centre is a mean and needn't be a level. Weight in a distant band can pull a mark far out, and the centre too.", "Densities of states are of both spins, and are converged to about 5%, except beside narrow peaks and in dips. Those at the Fermi level are averaged over about 0.1 eV, so beside a steep edge they take in its tail.", "The rest of the states lies in shells that aren't named, such as most elements' outer s, or in no orbital, as between the atoms. Most metals' empty p shells aren't projected on, so their neighbours' counts and shares take in part of that weight.", "The remaining notes are on the crystal's structure and ground state.", "r²SCAN puts the magnetic metals Cr, Fe and Co too low in energy beside many of their compounds, so one that has been made can seem unstable, most of all where that element is among its competing phases."], "caution": "The crystal's structure or ground state is in some doubt; see the notes after the results.", "values": {"filled_shells": {"Co 3d": {"electrons_per_atom": 7.8, "centre_eV": -2.43, "lower_mark_eV": -5.4, "upper_mark_eV": -0.7}, "B 2p": {"electrons_per_atom": 2.6, "centre_eV": -5.79, "lower_mark_eV": -10.3, "upper_mark_eV": -2.7}}, "states_at_the_fermi_level_per_eV_per_atom": 0.3, "mean_states_per_eV_per_atom_in_ranges_from_the_fermi_level": {"−1.5 to 0 eV": 1.05, "−0.3 to 0 eV": 0.34, "0 to 0.3 eV": 0.3, "0 to 1.5 eV": 0.37}, "shares_at_the_fermi_level_percent": {"Co 3d": 84, "B 2p": 12, "the rest": 4}, "states_at_the_fermi_level_per_eV_per_atom_of_its_element": {"Co 3d": 0.5, "B 2p": 0.069}}, "structure": {"cell": {"a": 2.843, "b": 7.128, "c": 3.014}, "sites": [["Co", "4c", 0, 0.1387, 0.25], ["B", "4c", 0, 0.4269, 0.25]], "relaxed_in": "r²SCAN", "starting_structure": "a calculated one from the Alexandria database"}, "ground_state": {"method": "r²SCAN", "program": "our DFT code", "energy_above_hull_meV_per_atom": 20, "magnetic_order": "antiferromagnetic", "kind_of_order_is_decided_in_this_method": false}, "notes_on_the_results": {"notes": ["Within 1.5 eV of the Fermi level the density of states, per eV and atom and averaged over about 0.1 eV, is highest (1.58) at −1.10 eV. It stays above half of that from −1.73 to −0.53 eV, which reaches beyond those 1.5 eV. Within 1.5 eV of the Fermi level it is lowest (0.27) at +1.25 eV.", "The remaining notes are on the crystal's structure and ground state.", "The crystal lies 20 meV per atom above another structure of this formula, a measured one (COD 9008945) in space group Pnma.", "The magnetic order is undecided, since the lowest states are too close to rank with confidence. DFT often gives a metal weak moments that the real one lacks, so this one's may not be real."]}, "run_times": {"this_property": ["Our DFT code, r²SCAN single point with density of states (8 atoms, 840 k-points, 5,148-point k-mesh for the density of states, spin-polarised): 57 s on 16 vCPUs (AMD EPYC)."]}}